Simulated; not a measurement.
{"formula": "ZnIn2O4", "space_group": "Fd-3m", "property": "point defect", "of": {"defect": "interstitial Zn"}, "method": {"name": "HSE06 supercell at one k-point, with the atoms held where r²SCAN left them after a search in PBEsol, and corrected for its size", "program": "VASP 6.6.1, with our DFT code for the band gap and the permittivities, and pydefect 0.10.1 for the correction"}, "notes": ["Charges from +2 to 0 were calculated, in a supercell of 84 atoms whose images lie 10.9 Å apart. There, at one mean-value k-point, away from Γ, VASP relaxed seven defect structures with PBEsol, and then, with r²SCAN, the best at each charge that the defect held. A relaxation stops, often at its first step in the second functional, once it is predicted to gain under 4 meV more in the first or 8 meV in the second, and that gain is counted. One that runs out of steps may have up to 50 meV left. The size correction (after Kumagai and Oba) uses a static permittivity of 10.5.", "Only its likeliest places were calculated, so a lower one may have been missed. Only the nearest neighbours are listed, so longer bonds may be left out.", "The remaining notes are on the crystal's structure and ground state.", "The gap of an oxide of Zn, Cd, In or tetravalent Sn in r²SCAN is often half the real one."], "caution": "Some of these results are doubtful; see the notes after them.", "values": {"host_band_gap_eV": 2.95, "stable_charges": [2, 1, 0], "further_charges_may_be_stable": true, "transition_levels": [{"charges": "+2/+1", "above_valence_band_eV": 2.84, "below_conduction_band_eV": 0.11, "kind": "shallow donor"}, {"charges": "+1/0", "above_valence_band_eV": 2.92, "below_conduction_band_eV": 0.03, "kind": "shallow donor"}]}, "structure": {"origin_choice": 2, "cell": {"a": 8.925}, "sites": [["Zn", "8a", 0.125, 0.125, 0.125], ["In", "16d", 0.5, 0.5, 0.5], ["O", "32e", 0.256, 0.256, 0.256]], "relaxed_in": "r²SCAN", "starting_structure": "a calculated one from the Materials Project"}, "ground_state": {"method": "r²SCAN", "program": "our DFT code", "energy_above_hull_meV_per_atom": 33, "magnetic_order": "none"}, "notes_on_the_results": {"notes": ["VASP then ran HSE06 on two of the defect's structures and on the perfect cell, with the atoms held. Those are the states that were stable in r²SCAN or might become so, and the hybrid hasn't tested any other charge. The valence-band top is the perfect cell's highest level, moved by r²SCAN's step from its k-point to the true top, and the gap of 3.0 eV is HSE06's by our DFT code.", "As the Fermi level rises through the gap, the defect's charge goes from +2 to +1, then 0. (+2/+1) is shallow: no deeper state of its electron was found, and a hydrogen-like model with a calculated band mass of 0.22 free-electron masses binds it by roughly 0.11 eV. (+1/0) is shallow: no deeper state of its electron was found, and a hydrogen-like model with a calculated band mass of 0.22 free-electron masses binds it by roughly 0.027 eV. No negative state was found to be stable in the gap.", "Counting from the valence-band top, the study from r²SCAN's energies, in the same gap, has (+2/+1) shallow, about 0.11 eV from the conduction-band bottom by a hydrogen-like model; (+1/0) shallow, about 0.027 eV from the conduction-band bottom by a hydrogen-like model.", "At a charge of +2, it has 3 O at 1.92 to 2.08 Å, and one Zn atom has moved 1.5 Å away from it.", "In HSE06 some of the charge is in a band at a charge of +1, so that state is left out.", "No run was made at a negative charge, since the search stops where PBEsol shows no level of the defect's own for more electrons, so such a state isn't ruled out.", "These further numbers aren't settled. A state at a charge of +1 isn't counted, since some of the charge is in a band. If it is counted, then by HSE06's own states, at +2 and +1, (+2/+1) lies 0.36 eV inside the conduction band. The energy of so spread an electron depends on the cell. At its one k-point, the perfect crystal's lowest empty level lies 0.95 eV above the conduction-band bottom, and the electron gains up to 0.12 eV by exchange with itself.", "A shallow level's depth isn't the hybrid's own, since the model takes its mass and permittivity from the study in r²SCAN. HSE06 often makes so wide a gap too narrow, by a few tenths of an eV or, in the widest, by over 2 eV, so levels may lie further from one edge or both than is given, and one just inside the true gap may be missed.", "The remaining notes are on the crystal's structure and ground state.", "Learned potentials relaxed some other structures of this formula and put them higher, and DFT didn't calculate them, so one may still be lower."], "on_the_method": {"known_error": "This sort of defect wasn't checked systematically, but donors' levels deeper than 0.1 eV were 0.3 eV from measured ones on average, and anion vacancies' 0.5 eV."}}, "run_times": {"this_property": ["Our DFT code, r²SCAN single point (14 atoms, 4×4×4 k-mesh): 4 s on 4 vCPUs (Intel Xeon 6975P-C).", "Our DFT code, HSE06 single point (14 atoms, 4×4×4 k-mesh): 18 s on 16 vCPUs (Intel Xeon).", "Our DFT code, r²SCAN single point with band energies (14 atoms, 5×5×5 k-mesh, bands at 4 k-points): 6 s on 4 vCPUs (Intel Xeon 6975P-C).", "Our DFT code, r²SCAN DFPT Γ-point phonons, permittivity and Born charges with their ground state (14 atoms, 5×5×5 k-mesh, further k-points of its own for the field's response): 2.7 min on 4 vCPUs (AMD EPYC).", "pydefect, finite-size charge corrections, 8 runs: 2 to 4 s each on 4 vCPUs, summing to 19 s.", "Its runs, timed or not, include those on the perfect crystal, and the semilocal search for the defect's structures."]}}